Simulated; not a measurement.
{"material": "amorphous B₅₃Ca₂₀Si₁₈Al₉ oxide", "nominal_atomic_percent": {"Al": 3.61, "B": 21.29, "Ca": 8.03, "O": 59.84, "Si": 7.23}, "how_its_cells_were_made": "The learned potential PET-MAD-S 1.6 cooled 6 melts of about 100 atoms (starting temperature 3000 to 4000 K) at 84 to 110 K/ps, with its pressure corrected to DFT's, to 45% of their starting temperature, and then to 300 K in a few ps. VASP, in r²SCAN+rVV10 without spin, then relaxed each glass's atoms and volume at 0 K. Springs kept the hot anions from pairing. So fast a quench leaves more disorder than a real glass has, and the composition may really crystallise or unmix.", "cell": "Number 6 of 6. One cell's values scatter about the glass's.", "atoms_in_the_cell": {"Al": 4, "B": 22, "Ca": 8, "O": 61, "Si": 7}, "structure": {"method": "A learned potential's quench, last relaxed in r²SCAN+rVV10 by our DFT code.", "cubic_cell_side_angstrom": 10.631, "positions_angstrom": {"Al": [[9.85, 7.67, 1.01], [8.51, 7.7, 4.43], [8.33, 2.78, 8.89], [2.74, 5.18, 6.36]], "B": [[8.71, 1.88, 0.86], [9.87, 3.54, 2.38], [2.45, 8.29, 4.65], [8.26, 2.33, 5.14], [6.13, 1.66, 6.42], [10.35, 8.98, 2.99], [0.97, 5.48, 0.51], [9.9, 9.87, 5.27], [8.47, 10.33, 10.44], [3.85, 9.98, 3.27], [4.76, 7.81, 0.55], [0.73, 6.5, 5.01], [6.67, 4.87, 8.35], [3.47, 1.76, 2.53], [7.87, 0.96, 3.06], [7.01, 7.18, 7.62], [4.7, 2.4, 0.42], [2.54, 7.84, 7.0], [6.44, 9.45, 3.52], [3.36, 9.82, 10.25], [10.33, 4.88, 9.08], [1.61, 3.66, 2.05]], "Ca": [[2.32, 7.36, 1.81], [3.76, 5.08, 9.91], [7.65, 9.99, 7.42], [5.61, 6.46, 5.02], [5.92, 10.6, 0.74], [6.77, 4.72, 0.87], [9.34, 4.98, 6.33], [0.89, 0.6, 1.26]], "O": [[2.69, 4.08, 7.75], [5.22, 1.8, 9.87], [5.22, 9.98, 3.03], [9.52, 2.61, 5.87], [5.74, 0.78, 7.45], [7.92, 6.04, 4.65], [4.28, 1.45, 1.33], [7.21, 5.8, 7.41], [8.59, 1.71, 3.89], [6.04, 8.25, 0.24], [7.45, 10.35, 3.46], [9.02, 1.35, 8.12], [9.5, 4.04, 8.43], [6.23, 4.99, 3.08], [1.75, 8.08, 8.08], [8.48, 9.04, 0.41], [0.12, 4.65, 10.34], [1.16, 5.38, 5.66], [5.96, 5.41, 9.36], [3.34, 6.74, 6.87], [9.36, 0.63, 0.27], [10.62, 9.77, 4.08], [8.1, 2.78, 10.6], [0.34, 6.35, 1.42], [2.24, 10.46, 10.37], [6.69, 8.2, 3.92], [2.47, 8.73, 5.93], [0.85, 2.12, 7.55], [6.45, 7.94, 6.7], [1.86, 6.39, 10.18], [2.67, 2.5, 5.67], [4.2, 2.5, 3.49], [3.98, 4.68, 5.19], [8.27, 6.63, 0.52], [7.6, 7.81, 8.75], [9.3, 8.1, 2.86], [6.95, 3.55, 8.14], [7.62, 1.31, 1.76], [0.09, 6.0, 8.32], [10.13, 6.94, 5.14], [3.3, 8.76, 3.67], [8.81, 9.11, 5.52], [10.35, 0.11, 6.23], [10.49, 8.07, 9.98], [3.05, 0.39, 3.02], [4.41, 6.61, 0.93], [3.29, 1.54, 8.09], [0.48, 3.94, 2.81], [7.42, 10.55, 9.66], [2.02, 4.62, 1.15], [8.74, 4.29, 2.64], [4.38, 10.06, 9.3], [3.78, 8.84, 0.58], [7.66, 3.62, 4.98], [1.71, 7.21, 4.22], [0.48, 9.02, 1.87], [9.84, 2.42, 1.6], [4.75, 3.68, 0.62], [2.2, 2.42, 2.14], [5.26, 2.54, 5.92], [7.37, 1.41, 5.94]], "Si": [[4.05, 3.06, 4.97], [2.36, 2.55, 7.27], [0.88, 7.21, 9.14], [7.53, 7.81, 10.37], [10.11, 1.54, 6.94], [7.61, 4.69, 3.77], [4.63, 0.91, 8.65]]}}, "density": {"method": "The volume that VASP's r²SCAN+rVV10 gave after the learned potential's quench.", "known_error": "It was 4% from the measured density (root mean square) in 45 oxide glasses and dense films.", "g_per_cm3": 2.54}, "thermal_conductivity": {"method": "Calculated by the harmonic theory of Allen and Feldman, in r²SCAN+rVV10 without spin, by our plane-wave PAW DFT code. That relaxed the cell's atoms again at its volume, to 0.003 eV/Å, and found its force constants by perturbation theory, at 500 eV and Γ. They were interpolated to 4×4×4 wavevectors, with the long-ranged forces of the Born charges. A mode's diffusivity sums its couplings to the others by the heat flux, and we gave that sum's delta function a Gaussian's standard deviation of 1.6 meV, which is four spacings of the lower half of the modes. The modes have Bose–Einstein statistics, and the structure is frozen at every temperature. Anharmonicity, the long free paths of sound waves, any electrons' heat and a film's interfaces are left out.", "known_error": "It usually reads low, and it failed its check on films. For about 55 bulk oxide glasses at room temperature, it gave a median 0.8 of the measured value, and 0.65 to 1.1 for eight in ten. About a quarter of those were measured as diffusivities, which we multiplied by our own heat capacities. For 19 oxide and nitride films the median was 0.8 too, but that range was 0.5 to 1.6, and it predicted the changes between one laboratory's films no better than assuming none. In–Zn and In–Ga–Zn oxides read 0.45 to 0.75, and no oxide of Hf or Zr could be checked. Other temperatures are nearly unchecked, and the cold values can be much lower still, as Si₃N₄'s was at 100 K.", "at_300_k_w_per_m_k": 0.794, "along_x_y_and_z_at_300_k_w_per_m_k": [0.812, 0.794, 0.777], "by_temperature_w_per_m_k": {"100 K": 0.412, "150 K": 0.56, "200 K": 0.662, "250 K": 0.737, "300 K": 0.794, "400 K": 0.876, "500 K": 0.929, "600 K": 0.966}}, "dielectric_response": {"method": "Perturbation theory in r²SCAN+rVV10 by our DFT code, on a shifted 2×2×2 mesh, with the ions' part from the harmonic modes at Γ. One soft mode can dominate that part in a cell.", "known_error": "These weren't themselves checked against measurements. In 356 oxide cells both constants were a median 2% above those of a method in VASP, whose static constant erred by about 25% against measured oxides. That one was 1.6 to 1.8 times too high for five of nine films with much La or Zr, and only 0.4 to 0.6 of the four highest measured constants, those of Nb₂O₅, SrTa₂O₆, LaLuO₃ and a bismuth borate.", "electronic_dielectric_constant": 2.52, "static_dielectric_constant": 6.05, "mean_born_charges_e": {"Al": 2.78, "B": 2.22, "Ca": 2.38, "O": -1.66, "Si": 3.21}}, "run_times": ["r²SCAN+rVV10 relaxation, perturbation theory with a field and Allen–Feldman sums in our DFT code (102 atoms): 410 s on 16 vCPUs (AMD EPYC)."]}